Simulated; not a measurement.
{"formula": "Ba4HfTi3O12", "space_group": "I4mm", "property": "core-level binding energy in X-ray photoemission", "of": {"line": "Ti 2p3/2"}, "method": {"name": "HSE06 without the valence electrons' spin–orbit coupling, with a core electron taken out of one atom in a supercell of 80 atoms, and the valence electrons relaxed (ΔSCF)", "program": "dft", "known_error": "In our tests without moments, this calculation in HSE06 missed 25 measured lines of B to Ti by 0.45 eV on average, mostly on the low side."}, "notes": ["The hole leaves the supercell charged. The DFT code adds 0.39 eV for its periodic images, with the electrons' permittivity of 5.0 to 5.4 that it gives in r²SCAN.", "Counted from the valence band's top, an energy tells as much of that top as of the atom's charge, and a spectrum that is counted from the Fermi level would lie higher.", "The sites of Ti are numbered as the structure lists them, and a value without a site is the mean over its atoms.", "The energies are the calculation's own, with no measured line to set their scale. In the supercell, the DFT code's search for a lower state of the electrons was off. Satellites, vibrations and surfaces are left out.", "The remaining notes are on the crystal's structure and ground state.", "The gap in r²SCAN is typically 20 to 30% too narrow, by our tests."], "values": {"binding_energy_from_the_valence_band_top_eV": 455.55, "binding_energy_from_the_valence_band_top_by_site_eV": {"Ti1": 455.69, "Ti2": 455.48}, "counted_from": "the valence band's top"}, "structure": {"cell": {"a": 8.061, "c": 8.185}, "sites": [["Ba", "8c", 0.2493, 0.2493, 0], ["Hf", "2a", 0, 0, 0.2527], ["Ti", "2a", 0, 0, 0.7507], ["Ti", "4b", 0, 0.5, 0.2377], ["O", "2a", 0, 0, 0.0001], ["O", "2a", 0, 0, 0.5129], ["O", "4b", 0, 0.5, 0.0154], ["O", "8d", 0.2496, 0, 0.7557], ["O", "8d", 0.2574, 0, 0.2584]], "relaxed_in": "r²SCAN", "starting_structure": "an ordered model of a disordered alloy, made by putting other elements into a structure from the Materials Project or the Crystallography Open Database and relaxing it with the learned potential PET-OMat"}, "ground_state": {"method": "r²SCAN", "program": "dft", "energy_above_hull_meV_per_atom": 8, "magnetic_order": "none"}, "notes_on_the_results": {"notes": ["The same calculation in plain r²SCAN gives a mean of 458.31 eV. Part of that difference is the core's own, and alike in all of the element's crystals."]}, "run_times": {"this_property": ["HSE06 single point (20 atoms, 16 k-points): 22 s on 16 vCPUs (AMD EPYC).", "r²SCAN DFPT permittivity and Born charges with their ground state (20 atoms, 4×4×4 k-mesh, further k-points of its own for the field's response): 19 s on 16 vCPUs (AMD EPYC).", "pydefect, image-charge correction: 2 s on 4 vCPUs (AMD EPYC).", "HSE06 ΔSCF core-level binding energy from a ground state and a spin-polarised core-hole run, 2 runs (80 atoms, 4 k-points): 15 to 23 min each on 32 vCPUs (AMD EPYC).", "r²SCAN single point (20 atoms, 16 k-points): 11 s on 4 vCPUs (AMD EPYC).", "r²SCAN ΔSCF core-level binding energy from a ground state and a spin-polarised core-hole run, 2 runs (80 atoms, 4 k-points): 75 to 92 s each on 16 vCPUs (AMD EPYC).", "Together these used 22 vCPU-hours."]}}